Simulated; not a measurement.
{"formula": "K3ZnNp2O9", "space_group": "P-3m1", "property": "magnetic ground state among collinear orders", "method": {"name": "r²SCAN", "program": "dft", "known_error": "On compounds of Ce, Yb and the actinides in our tests, it told rightly whether a magnet has a net moment or is an antiferromagnet in 29 of 41, and gave moments to 30 of 43 that have no magnetic order."}, "notes": ["The moments are spins alone, and a site's is that within a sphere whose radius is about 0.4 of its atom's shortest bond.", "The values with spin–orbit coupling rest on a further run, with no atom moved and the spins started along c. All the others leave it out.", "A partly filled 5f shell has several states in r²SCAN, and a calculation can end in one that is up to 0.1 eV per atom above the lowest, with another gap and another ranking of the magnetic orders.", "The moments on neptunium are the spins alone, without the orbital moment, which opposes the spin and is usually as large or larger. The real moments on neptunium, and their order, may be quite different, or they may vanish.", "r²SCAN can give a metal moments that are too large, or that the real one lacks, and can choose the wrong order."], "caution": "Some of these results are doubtful; see the notes after them.", "structure": {"cell": {"a": 5.85, "c": 7.195}, "sites": [["K", "1a", 0, 0, 0], ["K", "2d", "1/3", "2/3", 0.3429], ["Zn", "1b", 0, 0, 0.5], ["Np", "2d", "1/3", "2/3", 0.823], ["O", "3e", 0.5, 0, 0], ["O", "6i", 0.1714, 0.8286, 0.6712]], "relaxed_in": "r²SCAN", "starting_structure": "a calculated one from the Alexandria database"}, "values": {"magnetic_order": "antiferromagnetic", "kind_of_order_is_decided_in_this_method": true, "net_moment_μB_per_formula_unit": 0.0, "site_moments_μB": {"Np": [0.53, -0.53]}, "with_spin_orbit": {"sizes_of_spin_moments_μB": {"Np": 0.47}}, "without_it_on_the_same_k_points": {"sizes_of_spin_moments_μB": {"Np": 0.53}}, "list_of_orders": [{"order": "the ground state's order (spins opposed in all of the Np–Np pairs at 4.23 Å and all at 5.75 Å)", "energy_meV_per_magnetic_atom": -5.2}, {"order": "spins opposed in all of the Np–Np pairs at 4.23 Å and none at 5.75 Å", "energy_meV_per_magnetic_atom": -4.7}, {"order": "spins opposed in 2/3 of the Np–Np pairs at 4.23 Å and 2/3 at 5.75 Å", "energy_meV_per_magnetic_atom": -3.9}, {"order": "spins opposed in 2/3 of the Np–Np pairs at 4.23 Å and 1/3 at 5.75 Å", "energy_meV_per_magnetic_atom": -3.7}, {"order": "parallel spins", "energy_meV_per_magnetic_atom": 0}]}, "ground_state": {"method": "r²SCAN", "program": "dft", "energy_above_hull_meV_per_atom": 77}, "notes_on_the_results": {"notes": ["By their coarse meshes of k-points, the list's energies can be several meV off.", "Spins are opposed in all of the Np–Np pairs at 4.23 Å and in all at 5.75 Å. The spins form alternating (001) layers, 2.5 to 4.6 Å apart. The pairs that O bridges at over 140° are Np–O–Np at 4.23 Å (180°), all opposed.", "This is the lowest state found from 13 collinear starts. The list's distances and energies, per Np, are from rougher runs with fewer k-points, on the structure relaxed from parallel spins. With the full k-points, and relaxed only where that promised a gain, this state lies 5.2 meV per Np below parallel spins. Relaxing this order promised next to no gain, so its structure is the one to which the parallel start relaxed. The list leaves out further states, from −2.1 up.", "The ground state's Fermi level lies less than 0.1 eV above a gap of about 0.4 eV, with 1 electron between them for every 15 atoms, and less than 0.1 eV below a gap of about 1.4 eV, with 1 hole between them for every 15 atoms. r²SCAN puts the filled 5f levels of neptunium too high and the empty ones too low, which can close a gap. Such salts are usually insulators, so the real crystal may well have a gap."]}}